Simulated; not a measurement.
{"formula": "Ac6TeO12", "space_group": "R-3", "property": "band gap", "method": {"name": "HSE06, without phonons or spin–orbit coupling, but for the values that name the coupling", "program": "dft", "known_error": "In our tests on crystals other than halides to which it gave 4 to 6 eV, HSE06 missed 14 measured band gaps by 0.4 eV on average, nearly always too narrow, and 28 edges of absorption by as much, either way."}, "notes": ["HSE06's band edges were sought on its k-mesh, at points where the ground state's bands lie at or near their edges, and where its own levels pointed to a narrower gap. So a place that symmetry doesn't fix is usually taken from those bands, and is only rough.", "The change that spin–orbit coupling makes to the gap is from HSE06 made self-consistent with it.", "Coordinates of k are in the reciprocal axes of the conventional cell."], "structure": {"cell": {"a": 10.698, "c": 10.233}, "sites": [["Ac", "18f", 0.0478, 0.2533, 0.6513], ["Te", "3a", 0, 0, 0], ["O", "18f", 0.0392, 0.2289, 0.4064], ["O", "18f", 0.0403, 0.1707, 0.8952]], "relaxed_in": "r²SCAN", "starting_structure": "a calculated one from the Alexandria database"}, "values": {"band_gap_eV": 4.11, "gap_type": "indirect", "valence_top_at": "near k = (0.48, −0.41, 0.03)", "conduction_bottom_at": "Γ", "least_direct_gap_eV": 4.24, "least_direct_gap_at": "near k = (0.08, 0.03, 0)", "band_gap_with_spin_orbit_eV": 4.02, "least_direct_gap_with_spin_orbit_eV": 4.15}, "ground_state": {"method": "r²SCAN", "program": "dft", "energy_above_hull_meV_per_atom": 0, "band_gap_eV": 3.16, "band_gap_with_spin_orbit_eV": 3.09, "magnetic_order": "none"}, "run_times": {"this_property": ["HSE06 single point with band energies, 2 runs (19 atoms, 3×3×3 k-mesh): 31 s (bands at 2 k-points) and 33 s (bands at 5 k-points) on 32 vCPUs (Intel Xeon).", "HSE06+SOC single point with band energies (19 atoms, 3×3×3 k-mesh, bands at 2 k-points): 42 min on 32 vCPUs (Intel Xeon).", "Together these used 23 vCPU-hours."]}}